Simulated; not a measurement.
{"formula": "CoSn", "space_group": "P6/mmm", "property": "a calculation that gave no result", "of": {"calculation": "a slab", "settings": {"faces": 3, "most_electrons": 2100, "hybrid_electrons": 1200, "states": true, "thickness": 12, "hybrid": false}, "face": "(1 0 -1 1)", "cut": "1 of 2"}, "method": {"name": "a slab, for the crystal as relaxed in r²SCAN", "program": "dft"}, "notes": ["The remaining notes are on the crystal's structure and ground state.", "r²SCAN puts the magnetic metals Cr, Fe and Co too low in energy beside many of their compounds, so one that has been made can seem unstable, most of all where that element is among its competing phases. r²SCAN puts grey tin, the reference for Sn, about 0.1 eV per atom too far below white tin, the metal (against the real difference in Mehl et al., arXiv:2010.07168). So a metal's formation energy can be about 0.1 eV too high for each Sn atom, as our fit to measured intermetallics also finds, with a wide scatter. That changes its energy above the hull only where elemental Sn is a competing phase.", "r²SCAN can give a metal moments that are too large, or that the real one lacks, and can choose the wrong order."], "caution": "The crystal's structure or ground state is in some doubt; see the notes after the results.", "structure": {"cell": {"a": 5.256, "c": 4.289}, "sites": [["Co", "3f", 0.5, 0, 0], ["Sn", "1a", 0, 0, 0], ["Sn", "2d", "1/3", "2/3", 0.5]], "relaxed_in": "r²SCAN", "starting_structure": "a calculated one from the Materials Project"}, "ground_state": {"method": "r²SCAN", "program": "dft", "energy_above_hull_meV_per_atom": 52, "magnetic_order": "antiferromagnetic"}, "notes_on_the_results": {"notes": ["The slab of (1 0 -1 1) gave no values. A run needed more time or memory than it was given.", "The remaining notes are on the crystal's structure and ground state.", "Learned potentials relaxed some other structures of this formula and put them higher, and DFT didn't calculate them, so one may still be lower.", "A non-collinear magnetic order, of which none was calculated, is likely to be lower.", "In its magnetic order, a distortion strains the crystal by up to 1.6% and shifts atoms by up to 0.02 Å, which is averaged out in the structure that is given."]}, "run_times": {"this_calculation": ["The learned potential PET-OMat, first guess at the structure, which DFT may not use (12 atoms): 9 s on 4 vCPUs (Intel Xeon).", "The learned potential PET-OMat, screening and relaxations of candidate slabs, 3 runs (at most 96 atoms): from 48 s (1 face) to 2.2 min (12 faces) on 16 vCPUs (Intel Xeon), summing to 3.8 min.", "r²SCAN relaxation in a fixed cell, with its SCF unconverged, 4 runs (spin-polarised, cell with vacuum): from 15 min (36 atoms, 35 k-points) to 62 min (48 atoms, 21 k-points) on 16 vCPUs, summing to 2.0 h.", "r²SCAN relaxation in a fixed cell, 3 runs (spin-polarised, cell with vacuum): from 42 min (24 atoms, 49 k-points, 5 steps) to 4.0 h (48 atoms, 21 k-points, 13 steps) on 16 vCPUs (AMD EPYC), summing to 5.9 h.", "r²SCAN relaxation in a fixed cell, 3 runs (spin-polarised, cell with vacuum): from 67 min (36 atoms, 35 k-points, 5 steps) to 3.7 h (48 atoms, 21 k-points, 6 steps) on 32 vCPUs, summing to 6.1 h.", "r²SCAN single point, with its SCF unconverged, 5 runs (spin-polarised): from 9.0 min (12 atoms, 1,155 k-points) to 45 min (36 atoms, 77 k-points, cell with vacuum) on 16 vCPUs (AMD EPYC), summing to 1.8 h.", "r²SCAN single point, with its SCF unconverged, 2 runs (48 atoms, 55 k-points, spin-polarised, cell with vacuum): 47 min to 1.7 h each on 32 vCPUs (AMD EPYC).", "r²SCAN single point, 7 runs (spin-polarised): from 12 min (12 atoms, 1,155 k-points) to 60 min (36 atoms, 77 k-points, cell with vacuum) on 32 vCPUs, summing to 3.7 h.", "r²SCAN single point, 4 runs (12 atoms, spin-polarised): from 61 s (968 k-points) to 4.7 min (1,155 k-points) on 16 vCPUs (AMD EPYC), summing to 10 min.", "r²SCAN single point, out of memory (48 atoms, 55 k-points, spin-polarised, cell with vacuum): 5 s on 32 vCPUs (AMD EPYC).", "Together these used 554 vCPU-hours."]}}